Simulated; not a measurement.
{"formula": "Y6Sb2Te3Se", "space_group": "C2/m", "property": "Mössbauer parameters", "of": {"nucleus": "121Sb"}, "method": {"name": "r²SCAN+rVV10", "program": "dft", "known_error": "In our tests its isomer shifts missed 16 measured ones by 0.5 mm/s on average, and its quadrupole couplings missed 83 measured ones of various elements, three of them Sb's, by 10% in the median."}, "notes": ["The parameters are for atoms at rest. Velocities are for the γ ray of 37.13 keV. The coupling is eQVzz, for the ground level's tabulated quadrupole moment Q of −543 mb (Stone, IAEA, INDC(NDS)-0833, 2021).", "The isomer shift is against InSb, from the density at the nucleus by a straight line that is fitted to the measured shifts of 16 sites. In our tests that line put InSb itself at +0.47 mm/s, and not at zero. How well it ranks similar crystals hasn't been tested.", "Spin–orbit coupling is left out, which can move the gradients at and beside Sb and Te. In our tests it moved some heavy elements' by next to nothing, and Bi's in Bi₂Se₃ by over half.", "Where the asymmetry is near 1, the signs and Vzz's axis say little."], "values": {"sites": {"Sb": {"isomer_shift_mm_per_s": 1.72, "quadrupole_coupling_mm_per_s": 0.63, "Vzz_1e21_V_per_m2": 1.45, "asymmetry": 0.99}}}, "structure": {"cell": {"a": 18.846, "b": 4.299, "c": 8.64, "beta": 103.78}, "sites": [["Y", "4i", 0.1557, 0, 0.5834], ["Y", "4i", 0.1681, 0, 0.0761], ["Y", "4i", 0.499, 0, 0.2745], ["Sb", "4i", 0.334, 0, 0.1687], ["Te", "2a", 0, 0, 0], ["Te", "4i", 0.3307, 0, 0.665], ["Se", "2c", 0, 0, 0.5]], "relaxed_in": "r²SCAN+rVV10", "starting_structure": "a calculated one from the Alexandria database"}, "ground_state": {"method": "r²SCAN+rVV10", "program": "dft", "energy_above_hull_meV_per_atom": 23, "magnetic_order": "none"}, "notes_on_the_results": {"notes": ["At Sb the asymmetry is so near 1 that the quadrupole coupling and Vzz have no sign.", "By Löwdin's projections, Sb's valence shell holds 1.49 s and 4.00 p electrons, of which the p orbital along the axis of Vzz holds 1.33 electrons, and the two across it 1.34 each on average. These counts move charge from anions to cations, so they compare only between sites with like neighbours, and to about 0.03 electron. In our tests an imbalance of under 0.2 electron followed the gradient poorly. In a few test crystals an s electron was worth about −19 mm/s of shift, and a p electron +1."]}, "run_times": {"this_property": ["r²SCAN+rVV10 single point with electric field gradients, 2 runs (12 atoms): 18 s (288 k-points) and 27 s (600 k-points) on 16 vCPUs (AMD EPYC).", "r²SCAN+rVV10 single point (12 atoms, 288 k-points): 38 s on 16 vCPUs (AMD EPYC).", "Together these used 22 vCPU-minutes."]}}